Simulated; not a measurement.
{"material": "amorphous Al₀.₉Mg₀.₁O₁.₄₅ on GaN", "family": "amorphous insulators on GaN and silicon carbide", "design": {"channel": "GaN", "host": "Al", "guest": "Mg", "share": 0.1, "nitrogen": 0}, "what": "one periodic stack of amorphous Al₀.₉Mg₀.₁O₁.₄₅ and GaN(0001), with two interfaces", "formula": "Al48Ga120Mg5H18N120O86", "method": "Quenched from the melt with the learned potential PET-MAD, and partly relaxed in r²SCAN with the channel's inner planes held. The barriers use this stack's line-up, HSE06 edges for the channel, and dielectric-dependent PBE0 edges for the vibrating glass. The channel is two mirrored halves, whose backs are capped with hydrogen and face each other across a gap.", "check_against_measurements": {"summary": "Barriers for holes were compared with 18 photoemission values from three groups, mostly of simple oxides on GaN. A change of insulator within one group's values was 0.63 eV off, against 1.03 eV for predicting no change, but among the metal oxides alone it was hardly better than predicting no change. Barriers for electrons failed the same check (1.6 eV off, no better than no change), and oxynitrides, the interface's own dipole and the other properties are unchecked.", "properties": {"barrier for holes": {"bar": "missed, with an error in a change of 0.63 eV, where 0.5 was allowed and predicting no change gives 1.03", "least_change_taken_as_resolved": "0.65 eV"}}, "failed": {"barrier for electrons": "an error in a change of 1.63 eV, against a bar of 0.50 and 1.60 for predicting no change"}}, "known_limit": "Against 12 measured cases on GaN and SiC, ten of this method's conduction edges were within about 0.8 eV, as often high as low. MgO's was about 3 eV too low, and that of an oxide of Al and Ti 1.5 eV too high. So a change in the barrier for electrons between insulators was no better than predicting none.", "caveats": ["By our own rule, a cell is partly crystallised if its cations' strongest Bragg peak is over half a perfect crystal's. Glassy ones have 0.15 to 0.4 of it, and some lie between.", "The hybrid's gaps of these glasses can miss those of real films by about 2 eV either way. Silica's is 9.9 eV against a measured 8.9 (Afanas'ev and Stesmans, 2000), and MgO's barriers on GaN are 2.3 eV for holes and 0.1 for electrons, against a measured 1.2 and 2.8 (Supardan and colleagues, 2019)."], "against_photoemission": "This very pair wasn't compared. In the check's Al₂O₃ on GaN, the insulator's conduction edge over the channel's valence edge is 0.13 eV above the median of 3 series of measurements (whose values span 0.8 eV), and the barrier for holes is within 0.1 eV of the median of 2 series of measurements (whose values span 0.8 eV). This design may miss by another amount.", "quench_ps": 13.8, "partly_crystallised": false, "strongest_bragg_peak_of_the_cations": 0.243, "barriers_ev": {"electrons": 2.297, "holes": 1.634}, "r2scan_gap_at_one_k_point_ev": 1.491, "largest_force_left_ev_angstrom": 0.077, "structure_from_learned_potential": {"lattice_angstrom": [[9.567, 5.524, 0.0], [-9.567, 5.524, 0.0], [0.0, 0.0, 45.614]], "sites_fractional": [["Ga", 0.0105, 0.5005, 0.6165], ["Ga", 0.1714, 0.8355, 0.6117], ["Ga", 0.002, 0.9962, 0.6144], ["Ga", 0.1679, 0.3326, 0.6138], ["Ga", 0.3456, 0.6765, 0.6133], ["Ga", 0.3374, 0.1729, 0.6156], ["Ga", 0.5054, 0.5031, 0.615], ["Ga", 0.6724, 0.8342, 0.6136], ["Ga", 0.5111, 0.004, 0.614], ["Ga", 0.6709, 0.3332, 0.6149], ["Ga", 0.8365, 0.6594, 0.6132], ["Ga", 0.8405, 0.1634, 0.6181], ["N", 0.1725, 0.6674, 0.6004], ["N", 0.3413, 0.0057, 0.6022], ["N", 0.1674, 0.1644, 0.6009], ["N", 0.3379, 0.5034, 0.6015], ["N", 0.5099, 0.8388, 0.599], ["N", 0.5043, 0.3369, 0.601], ["N", 0.6716, 0.6662, 0.6008], ["N", 0.8383, 1.0, 0.6011], ["N", 0.6777, 0.1698, 0.6011], ["N", 0.8417, 0.4957, 0.6009], ["N", 0.0021, 0.8318, 0.5998], ["N", 0.0012, 0.3317, 0.6017], ["Ga", 0.1666, 0.6655, 0.5578], ["Ga", 0.3352, 0.0017, 0.5583], ["Ga", 0.1666, 0.166, 0.5581], ["Ga", 0.334, 0.5005, 0.5582], ["Ga", 0.5012, 0.8342, 0.5571], ["Ga", 0.5008, 0.3339, 0.5583], ["Ga", 0.6669, 0.6665, 0.5579], ["Ga", 0.8339, 0.0008, 0.5582], ["Ga", 0.6691, 0.1675, 0.5585], ["Ga", 0.8346, 0.4987, 0.5582], ["Ga", 0.9997, 0.8334, 0.5574], ["Ga", 0.999, 0.3328, 0.5587], ["N", 0.0, 0.5, 0.5441], ["N", 0.1667, 0.8333, 0.5441], ["N", 0.0, 0.0, 0.5441], ["N", 0.1667, 0.3333, 0.5441], ["N", 0.3333, 0.6667, 0.5441], ["N", 0.3333, 0.1667, 0.5441], ["N", 0.5, 0.5, 0.5441], ["N", 0.6667, 0.8333, 0.5441], ["N", 0.5, 0.0, 0.5441], ["N", 0.6667, 0.3333, 0.5441], ["N", 0.8333, 0.6667, 0.5441], ["N", 0.8333, 0.1667, 0.5441], ["Ga", 0.0, 0.5, 0.5012], ["Ga", 0.1667, 0.8333, 0.5012], ["Ga", 0.0, 0.0, 0.5012], ["Ga", 0.1667, 0.3333, 0.5012], ["Ga", 0.3333, 0.6667, 0.5012], ["Ga", 0.3333, 0.1667, 0.5012], ["Ga", 0.5, 0.5, 0.5012], ["Ga", 0.6667, 0.8333, 0.5012], ["Ga", 0.5, 0.0, 0.5012], ["Ga", 0.6667, 0.3333, 0.5012], ["Ga", 0.8333, 0.6667, 0.5012], ["Ga", 0.8333, 0.1667, 0.5012], ["N", 0.1667, 0.6667, 0.4872], ["N", 0.3333, 1.0, 0.4872], ["N", 0.1667, 0.1667, 0.4872], ["N", 0.3333, 0.5, 0.4872], ["N", 0.5, 0.8333, 0.4872], ["N", 0.5, 0.3333, 0.4872], ["N", 0.6667, 0.6667, 0.4872], ["N", 0.8333, 1.0, 0.4872], ["N", 0.6667, 0.1667, 0.4872], ["N", 0.8333, 0.5, 0.4872], ["N", 0.0, 0.8333, 0.4872], ["N", 1.0, 0.3333, 0.4872], ["Ga", 0.1667, 0.6667, 0.4443], ["Ga", 0.3333, 1.0, 0.4443], ["Ga", 0.1667, 0.1667, 0.4443], ["Ga", 0.3333, 0.5, 0.4443], ["Ga", 0.5, 0.8333, 0.4443], ["Ga", 0.5, 0.3333, 0.4443], ["Ga", 0.6667, 0.6667, 0.4443], ["Ga", 0.8333, 1.0, 0.4443], ["Ga", 0.6667, 0.1667, 0.4443], ["Ga", 0.8333, 0.5, 0.4443], ["Ga", 0.0, 0.8333, 0.4443], ["Ga", 1.0, 0.3333, 0.4443], ["N", 0.0, 0.5, 0.4303], ["N", 0.1667, 0.8333, 0.4303], ["N", 0.0, 0.0, 0.4303], ["N", 0.1667, 0.3333, 0.4303], ["N", 0.3333, 0.6667, 0.4303], ["N", 0.3333, 0.1667, 0.4303], ["N", 0.5, 0.5, 0.4303], ["N", 0.6667, 0.8333, 0.4303], ["N", 0.5, 0.0, 0.4303], ["N", 0.6667, 0.3333, 0.4303], ["N", 0.8333, 0.6667, 0.4303], ["N", 0.8333, 0.1667, 0.4303], ["Ga", 0.0, 0.5, 0.3874], ["Ga", 0.1667, 0.8333, 0.3874], ["Ga", 0.0, 0.0, 0.3874], ["Ga", 0.1667, 0.3333, 0.3874], ["Ga", 0.3333, 0.6667, 0.3874], ["Ga", 0.3333, 0.1667, 0.3874], ["Ga", 0.5, 0.5, 0.3874], ["Ga", 0.6667, 0.8333, 0.3874], ["Ga", 0.5, 0.0, 0.3874], ["Ga", 0.6667, 0.3333, 0.3874], ["Ga", 0.8333, 0.6667, 0.3874], ["Ga", 0.8333, 0.1667, 0.3874], ["N", 0.1667, 0.6667, 0.3733], ["N", 0.3333, 1.0, 0.3733], ["N", 0.1667, 0.1667, 0.3733], ["N", 0.3333, 0.5, 0.3733], ["N", 0.5, 0.8333, 0.3733], ["N", 0.5, 0.3333, 0.3733], ["N", 0.6667, 0.6667, 0.3733], ["N", 0.8333, 1.0, 0.3733], ["N", 0.6667, 0.1667, 0.3733], ["N", 0.8333, 0.5, 0.3733], ["N", 0.0, 0.8333, 0.3733], ["N", 1.0, 0.3333, 0.3733], ["H", 0.3333, 1.0, 0.351], ["H", 0.1667, 0.1667, 0.351], ["H", 0.3333, 0.5, 0.351], ["H", 0.5, 0.8333, 0.351], ["H", 0.6667, 0.6667, 0.351], ["H", 0.6667, 0.1667, 0.351], ["H", 0.8333, 0.5, 0.351], ["H", 0.0, 0.8333, 0.351], ["H", 1.0, 0.3333, 0.351], ["Ga", 0.9993, 0.5003, 0.9974], ["Ga", 0.1573, 0.8318, 0.0021], ["Ga", 0.9916, 0.9963, 0.0017], ["Ga", 0.1657, 0.3326, 0.0004], ["Ga", 0.3313, 0.6624, 0.9989], ["Ga", 0.3326, 0.1634, 0.9987], ["Ga", 0.4959, 0.4997, 0.0005], ["Ga", 0.6578, 0.8346, 0.0003], ["Ga", 0.4848, 0.9917, 0.9989], ["Ga", 0.6622, 0.3342, 0.9981], ["Ga", 0.8262, 0.6624, 0.0022], ["Ga", 0.8317, 0.1688, 0.0014], ["N", 0.165, 0.6662, 0.0126], ["N", 0.3256, 0.9969, 0.015], ["N", 0.1633, 0.1629, 0.0127], ["N", 0.3299, 0.4976, 0.0147], ["N", 0.4924, 0.8314, 0.0145], ["N", 0.4948, 0.3318, 0.014], ["N", 0.6614, 0.6688, 0.0141], ["N", 0.8263, 0.9993, 0.0148], ["N", 0.6578, 0.1623, 0.0114], ["N", 0.8331, 0.498, 0.0138], ["N", 0.9911, 0.8301, 0.0157], ["N", 0.9989, 0.3346, 0.0142], ["Ga", 0.1665, 0.6659, 0.0562], ["Ga", 0.3329, 0.0001, 0.0572], ["Ga", 0.1671, 0.1666, 0.0564], ["Ga", 0.3332, 0.5001, 0.0571], ["Ga", 0.4988, 0.8331, 0.0569], ["Ga", 0.4994, 0.333, 0.0566], ["Ga", 0.6658, 0.6671, 0.0571], ["Ga", 0.8322, 0.9997, 0.0574], ["Ga", 0.6649, 0.1661, 0.0559], ["Ga", 0.8339, 0.4991, 0.0566], ["Ga", 0.999, 0.8329, 0.0579], ["Ga", 0.0003, 0.3343, 0.0568], ["N", 0.0, 0.5, 0.071], ["N", 0.1667, 0.8333, 0.071], ["N", 0.0, 0.0, 0.071], ["N", 0.1667, 0.3333, 0.071], ["N", 0.3333, 0.6667, 0.071], ["N", 0.3333, 0.1667, 0.071], ["N", 0.5, 0.5, 0.071], ["N", 0.6667, 0.8333, 0.071], ["N", 0.5, 0.0, 0.071], ["N", 0.6667, 0.3333, 0.071], ["N", 0.8333, 0.6667, 0.071], ["N", 0.8333, 0.1667, 0.071], ["Ga", 0.0, 0.5, 0.1139], ["Ga", 0.1667, 0.8333, 0.1139], ["Ga", 0.0, 0.0, 0.1139], ["Ga", 0.1667, 0.3333, 0.1139], ["Ga", 0.3333, 0.6667, 0.1139], ["Ga", 0.3333, 0.1667, 0.1139], ["Ga", 0.5, 0.5, 0.1139], ["Ga", 0.6667, 0.8333, 0.1139], ["Ga", 0.5, 0.0, 0.1139], ["Ga", 0.6667, 0.3333, 0.1139], ["Ga", 0.8333, 0.6667, 0.1139], ["Ga", 0.8333, 0.1667, 0.1139], ["N", 0.1667, 0.6667, 0.1279], ["N", 0.3333, 1.0, 0.1279], ["N", 0.1667, 0.1667, 0.1279], ["N", 0.3333, 0.5, 0.1279], ["N", 0.5, 0.8333, 0.1279], ["N", 0.5, 0.3333, 0.1279], ["N", 0.6667, 0.6667, 0.1279], ["N", 0.8333, 1.0, 0.1279], ["N", 0.6667, 0.1667, 0.1279], ["N", 0.8333, 0.5, 0.1279], ["N", 0.0, 0.8333, 0.1279], ["N", 1.0, 0.3333, 0.1279], ["Ga", 0.1667, 0.6667, 0.1708], ["Ga", 0.3333, 1.0, 0.1708], ["Ga", 0.1667, 0.1667, 0.1708], ["Ga", 0.3333, 0.5, 0.1708], ["Ga", 0.5, 0.8333, 0.1708], ["Ga", 0.5, 0.3333, 0.1708], ["Ga", 0.6667, 0.6667, 0.1708], ["Ga", 0.8333, 1.0, 0.1708], ["Ga", 0.6667, 0.1667, 0.1708], ["Ga", 0.8333, 0.5, 0.1708], ["Ga", 0.0, 0.8333, 0.1708], ["Ga", 1.0, 0.3333, 0.1708], ["N", 0.0, 0.5, 0.1848], ["N", 0.1667, 0.8333, 0.1848], ["N", 0.0, 0.0, 0.1848], ["N", 0.1667, 0.3333, 0.1848], ["N", 0.3333, 0.6667, 0.1848], ["N", 0.3333, 0.1667, 0.1848], ["N", 0.5, 0.5, 0.1848], ["N", 0.6667, 0.8333, 0.1848], ["N", 0.5, 0.0, 0.1848], ["N", 0.6667, 0.3333, 0.1848], ["N", 0.8333, 0.6667, 0.1848], ["N", 0.8333, 0.1667, 0.1848], ["Ga", 0.0, 0.5, 0.2278], ["Ga", 0.1667, 0.8333, 0.2278], ["Ga", 0.0, 0.0, 0.2278], ["Ga", 0.1667, 0.3333, 0.2278], ["Ga", 0.3333, 0.6667, 0.2278], ["Ga", 0.3333, 0.1667, 0.2278], ["Ga", 0.5, 0.5, 0.2278], ["Ga", 0.6667, 0.8333, 0.2278], ["Ga", 0.5, 0.0, 0.2278], ["Ga", 0.6667, 0.3333, 0.2278], ["Ga", 0.8333, 0.6667, 0.2278], ["Ga", 0.8333, 0.1667, 0.2278], ["N", 0.1667, 0.6667, 0.2418], ["N", 0.3333, 1.0, 0.2418], ["N", 0.1667, 0.1667, 0.2418], ["N", 0.3333, 0.5, 0.2418], ["N", 0.5, 0.8333, 0.2418], ["N", 0.5, 0.3333, 0.2418], ["N", 0.6667, 0.6667, 0.2418], ["N", 0.8333, 1.0, 0.2418], ["N", 0.6667, 0.1667, 0.2418], ["N", 0.8333, 0.5, 0.2418], ["N", 0.0, 0.8333, 0.2418], ["N", 1.0, 0.3333, 0.2418], ["H", 0.3333, 1.0, 0.2641], ["H", 0.1667, 0.1667, 0.2641], ["H", 0.3333, 0.5, 0.2641], ["H", 0.5, 0.8333, 0.2641], ["H", 0.6667, 0.6667, 0.2641], ["H", 0.6667, 0.1667, 0.2641], ["H", 0.8333, 0.5, 0.2641], ["H", 0.0, 0.8333, 0.2641], ["H", 1.0, 0.3333, 0.2641], ["O", 0.3716, 0.6546, 0.9596], ["Mg", 0.5608, 0.067, 0.8912], ["Al", 0.4779, 0.0256, 0.8232], ["Al", 0.4807, 0.3924, 0.736], ["O", 0.2032, 0.7948, 0.9117], ["Al", 0.0283, 0.23, 0.7716], ["Al", 0.5455, 0.826, 0.7911], ["O", 0.1109, 0.7249, 0.7547], ["O", 0.5321, 0.2304, 0.9048], ["Al", 0.3511, 0.1544, 0.6894], ["Al", 0.9295, 0.0538, 0.679], ["Al", 0.7883, 0.077, 0.8213], ["O", 0.6938, 0.8867, 0.8156], ["Al", 0.5335, 0.8679, 0.6735], ["O", 0.637, 0.4016, 0.858], ["Al", 0.3744, 0.6143, 0.7207], ["Al", 0.068, 0.165, 0.84], ["O", 0.4367, 0.6467, 0.7996], ["O", 0.8761, 0.1725, 0.9612], ["O", 0.898, 0.6094, 0.8372], ["O", 0.1239, 0.4154, 0.7728], ["O", 0.3298, 0.2094, 0.6548], ["O", 0.0083, 0.3466, 0.9082], ["O", 0.0748, 0.519, 0.6569], ["O", 0.2885, 0.6383, 0.7514], ["O", 0.6619, 0.3686, 0.9598], ["Al", 0.6615, 0.5134, 0.9459], ["Mg", 0.7388, 0.4747, 0.6868], ["O", 0.4317, 0.958, 0.8582], ["O", 0.349, 0.3915, 0.8001], ["Al", 0.7682, 0.7809, 0.8259], ["Al", 0.819, 0.0025, 0.9468], ["O", 0.4888, 0.1303, 0.697], ["O", 0.0003, 0.9259, 0.7471], ["O", 0.1445, 0.8111, 0.6522], ["O", 0.654, 0.8227, 0.6542], ["O", 0.6929, 0.4087, 0.7918], ["Al", 0.1225, 0.9246, 0.8889], ["Al", 0.3061, 0.8082, 0.8794], ["O", 0.8729, 0.0943, 0.8564], ["O", 0.4256, 0.5141, 0.7446], ["O", 0.626, 0.8779, 0.7578], ["O", 0.1676, 0.8904, 0.7951], ["O", 0.561, 0.0206, 0.6534], ["O", 0.1703, 0.3307, 0.6538], ["O", 0.0494, 0.0145, 0.8654], ["Al", 0.4647, 0.5341, 0.8225], ["O", 0.9603, 0.1554, 0.806], ["O", 0.7759, 0.3035, 0.6991], ["O", 0.1639, 0.1913, 0.762], ["O", 0.213, 0.0241, 0.7097], ["O", 0.4981, 0.517, 0.6568], ["Al", 0.2458, 0.4839, 0.8738], ["O", 0.7814, 0.7878, 0.8639], ["O", 0.816, 0.6655, 0.9606], ["O", 0.1298, 0.3145, 0.8609], ["O", 0.3468, 0.1293, 0.9598], ["Al", 0.5152, 0.0548, 0.7287], ["Al", 0.8606, 0.7837, 0.7235], ["O", 0.6473, 0.8817, 0.9598], ["O", 0.4318, 0.1429, 0.8069], ["O", 0.2395, 0.7441, 0.7022], ["O", 0.8256, 0.0, 0.9103], ["O", 0.9632, 0.8254, 0.9085], ["O", 0.7245, 0.6567, 0.7001], ["O", 0.8273, 0.9293, 0.7085], ["Al", 0.0943, 0.539, 0.7482], ["O", 0.2807, 0.4894, 0.6936], ["O", 0.4165, 0.8775, 0.7981], ["O", 0.6212, 0.0051, 0.7061], ["O", 0.0687, 0.1697, 0.7015], ["Al", 0.9177, 0.2687, 0.8751], ["Al", 0.8559, 0.3053, 0.7314], ["Al", 0.3038, 0.2137, 0.791], ["Al", 0.5672, 0.2347, 0.7808], ["O", 0.658, 0.3202, 0.6545], ["O", 0.8412, 0.6822, 0.7586], ["Al", 0.9878, 0.799, 0.6663], ["Mg", 0.8373, 0.6581, 0.8831], ["Al", 0.9992, 0.8157, 0.776], ["O", 0.1892, 0.6211, 0.8659], ["O", 0.9396, 0.9555, 0.9619], ["O", 0.4117, 0.5158, 0.8587], ["O", 0.6571, 0.1149, 0.8152], ["Al", 0.7085, 0.3648, 0.8913], ["O", 0.8671, 0.149, 0.6583], ["O", 0.0008, 0.7748, 0.7038], ["O", 0.9043, 0.454, 0.7546], ["O", 0.1783, 0.3518, 0.9595], ["O", 0.6484, 0.6003, 0.8194], ["O", 0.7455, 0.2255, 0.8863], ["O", 0.3671, 0.7452, 0.6518], ["Al", 0.4743, 0.8197, 0.9422], ["O", 0.3853, 0.3169, 0.7038], ["O", 0.6779, 0.5191, 0.9079], ["Al", 0.7762, 0.5019, 0.7587], ["Al", 0.3391, 0.4762, 0.9392], ["O", 0.9384, 0.377, 0.8451], ["Al", 0.1098, 0.936, 0.8286], ["O", 0.6548, 0.4377, 0.7304], ["Al", 0.9959, 0.5447, 0.8559], ["O", 0.5132, 0.7325, 0.6992], ["O", 0.9794, 0.9526, 0.6555], ["Al", 0.8741, 0.9551, 0.8792], ["O", 0.3494, 0.9411, 0.7431], ["Al", 0.3873, 0.2112, 0.9246], ["Al", 0.1796, 0.8438, 0.7204], ["O", 0.9365, 0.8519, 0.8103], ["Al", 0.3156, 0.508, 0.7749], ["O", 0.8472, 0.6442, 0.653], ["Al", 0.6112, 0.6761, 0.6775], ["O", 0.2775, 0.5389, 0.9104], ["Mg", 0.0913, 0.571, 0.9159], ["O", 0.9115, 0.5276, 0.8913], ["O", 0.2565, 0.0433, 0.9114], ["O", 0.8774, 0.1629, 0.7463], ["Al", 0.6472, 0.1783, 0.6761], ["O", 0.0185, 0.485, 0.9577], ["O", 0.4662, 0.864, 0.9057], ["Al", 0.333, 0.379, 0.6727], ["O", 0.1574, 0.8576, 0.8573], ["Al", 0.9601, 0.819, 0.9466], ["Al", 0.1145, 0.0885, 0.7293], ["Al", 0.7263, 0.49, 0.8268], ["Al", 0.2747, 0.938, 0.9406], ["Al", 0.1014, 0.3981, 0.6823], ["O", 0.3697, 0.3553, 0.9163], ["O", 0.1197, 0.8455, 0.9622], ["Mg", 0.5043, 0.4362, 0.8834], ["Al", 0.0144, 0.33, 0.9452], ["O", 0.0372, 0.4197, 0.7164], ["O", 0.4151, 0.9277, 0.96], ["O", 0.4332, 0.2596, 0.7621], ["O", 0.6363, 0.1769, 0.753], ["Al", 0.2012, 0.6963, 0.6666], ["Al", 0.2748, 0.8414, 0.7748], ["O", 0.182, 0.1203, 0.82], ["O", 0.5071, 0.5136, 0.9596], ["Al", 0.7393, 0.9896, 0.7322]]}, "structure_after_r2scan": {"lattice_angstrom": [[9.567, 5.524, 0.0], [-9.567, 5.524, 0.0], [0.0, 0.0, 45.614]], "sites_fractional": [["Ga", 0.0095, 0.4991, 0.6168], ["Ga", 0.1694, 0.8339, 0.612], ["Ga", 0.0004, 0.9949, 0.6149], ["Ga", 0.167, 0.3315, 0.6141], ["Ga", 0.344, 0.6754, 0.6136], ["Ga", 0.3359, 0.1715, 0.6161], ["Ga", 0.5038, 0.5017, 0.6154], ["Ga", 0.6706, 0.8332, 0.614], ["Ga", 0.51, 0.0029, 0.6146], ["Ga", 0.6692, 0.3316, 0.6155], ["Ga", 0.8349, 0.6583, 0.6135], ["Ga", 0.8396, 0.1623, 0.6183], ["N", 0.1714, 0.6665, 0.6004], ["N", 0.3399, 0.0044, 0.6025], ["N", 0.1662, 0.1631, 0.6011], ["N", 0.3369, 0.5026, 0.6015], ["N", 0.5085, 0.838, 0.5992], ["N", 0.5029, 0.3356, 0.6012], ["N", 0.67, 0.6652, 0.601], ["N", 0.837, 0.9984, 0.6011], ["N", 0.6765, 0.1686, 0.6013], ["N", 0.8404, 0.4945, 0.6013], ["N", 0.0007, 0.8309, 0.5999], ["N", 0.0006, 0.3311, 0.6017], ["Ga", 0.1665, 0.6655, 0.5579], ["Ga", 0.3352, 0.0017, 0.5586], ["Ga", 0.1664, 0.1658, 0.5583], ["Ga", 0.334, 0.5004, 0.5584], ["Ga", 0.5012, 0.8343, 0.5574], ["Ga", 0.5005, 0.3339, 0.5585], ["Ga", 0.6667, 0.6664, 0.5581], ["Ga", 0.8338, 0.0006, 0.5585], ["Ga", 0.6691, 0.1675, 0.5588], ["Ga", 0.8345, 0.4985, 0.5585], ["Ga", 0.9994, 0.8334, 0.5576], ["Ga", 0.999, 0.3327, 0.5588], ["N", 0.0, 0.5, 0.5441], ["N", 0.1667, 0.8333, 0.5441], ["N", 0.0, 0.0, 0.5441], ["N", 0.1667, 0.3333, 0.5441], ["N", 0.3333, 0.6667, 0.5441], ["N", 0.3333, 0.1667, 0.5441], ["N", 0.5, 0.5, 0.5441], ["N", 0.6667, 0.8333, 0.5441], ["N", 0.5, 0.0, 0.5441], ["N", 0.6667, 0.3333, 0.5441], ["N", 0.8333, 0.6667, 0.5441], ["N", 0.8333, 0.1667, 0.5441], ["Ga", 0.0, 0.5, 0.5012], ["Ga", 0.1667, 0.8333, 0.5012], ["Ga", 0.0, 0.0, 0.5012], ["Ga", 0.1667, 0.3333, 0.5012], ["Ga", 0.3333, 0.6667, 0.5012], ["Ga", 0.3333, 0.1667, 0.5012], ["Ga", 0.5, 0.5, 0.5012], ["Ga", 0.6667, 0.8333, 0.5012], ["Ga", 0.5, 0.0, 0.5012], ["Ga", 0.6667, 0.3333, 0.5012], ["Ga", 0.8333, 0.6667, 0.5012], ["Ga", 0.8333, 0.1667, 0.5012], ["N", 0.1667, 0.6667, 0.4872], ["N", 0.3333, 1.0, 0.4872], ["N", 0.1667, 0.1667, 0.4872], ["N", 0.3333, 0.5, 0.4872], ["N", 0.5, 0.8333, 0.4872], ["N", 0.5, 0.3333, 0.4872], ["N", 0.6667, 0.6667, 0.4872], ["N", 0.8333, 1.0, 0.4872], ["N", 0.6667, 0.1667, 0.4872], ["N", 0.8333, 0.5, 0.4872], ["N", 0.0, 0.8333, 0.4872], ["N", 1.0, 0.3333, 0.4872], ["Ga", 0.1667, 0.6667, 0.4443], ["Ga", 0.3333, 1.0, 0.4443], ["Ga", 0.1667, 0.1667, 0.4443], ["Ga", 0.3333, 0.5, 0.4443], ["Ga", 0.5, 0.8333, 0.4443], ["Ga", 0.5, 0.3333, 0.4443], ["Ga", 0.6667, 0.6667, 0.4443], ["Ga", 0.8333, 1.0, 0.4443], ["Ga", 0.6667, 0.1667, 0.4443], ["Ga", 0.8333, 0.5, 0.4443], ["Ga", 0.0, 0.8333, 0.4443], ["Ga", 1.0, 0.3333, 0.4443], ["N", 0.0, 0.5, 0.4303], ["N", 0.1667, 0.8333, 0.4303], ["N", 0.0, 0.0, 0.4303], ["N", 0.1667, 0.3333, 0.4303], ["N", 0.3333, 0.6667, 0.4303], ["N", 0.3333, 0.1667, 0.4303], ["N", 0.5, 0.5, 0.4303], ["N", 0.6667, 0.8333, 0.4303], ["N", 0.5, 0.0, 0.4303], ["N", 0.6667, 0.3333, 0.4303], ["N", 0.8333, 0.6667, 0.4303], ["N", 0.8333, 0.1667, 0.4303], ["Ga", 0.0, 0.5, 0.3874], ["Ga", 0.1667, 0.8333, 0.3874], ["Ga", 0.0, 0.0, 0.3874], ["Ga", 0.1667, 0.3333, 0.3874], ["Ga", 0.3333, 0.6667, 0.3874], ["Ga", 0.3333, 0.1667, 0.3874], ["Ga", 0.5, 0.5, 0.3874], ["Ga", 0.6667, 0.8333, 0.3874], ["Ga", 0.5, 0.0, 0.3874], ["Ga", 0.6667, 0.3333, 0.3874], ["Ga", 0.8333, 0.6667, 0.3874], ["Ga", 0.8333, 0.1667, 0.3874], ["N", 0.1667, 0.6667, 0.3733], ["N", 0.3333, 1.0, 0.3733], ["N", 0.1667, 0.1667, 0.3733], ["N", 0.3333, 0.5, 0.3733], ["N", 0.5, 0.8333, 0.3733], ["N", 0.5, 0.3333, 0.3733], ["N", 0.6667, 0.6667, 0.3733], ["N", 0.8333, 1.0, 0.3733], ["N", 0.6667, 0.1667, 0.3733], ["N", 0.8333, 0.5, 0.3733], ["N", 0.0, 0.8333, 0.3733], ["N", 1.0, 0.3333, 0.3733], ["H", 0.3333, 1.0, 0.351], ["H", 0.1667, 0.1667, 0.351], ["H", 0.3333, 0.5, 0.351], ["H", 0.5, 0.8333, 0.351], ["H", 0.6667, 0.6667, 0.351], ["H", 0.6667, 0.1667, 0.351], ["H", 0.8333, 0.5, 0.351], ["H", 0.0, 0.8333, 0.351], ["H", 1.0, 0.3333, 0.351], ["Ga", 1.0, 0.5021, 0.9979], ["Ga", 0.1591, 0.8339, 0.0021], ["Ga", 0.9932, 0.9983, 0.0019], ["Ga", 0.1667, 0.3346, 0.0003], ["Ga", 0.3326, 0.6643, 0.9992], ["Ga", 0.3338, 0.1648, 0.9986], ["Ga", 0.4967, 0.5012, 0.0004], ["Ga", 0.6591, 0.836, 0.0011], ["Ga", 0.4864, 0.9937, 0.9991], ["Ga", 0.6633, 0.3366, 0.9981], ["Ga", 0.8277, 0.6646, 0.0022], ["Ga", 0.8331, 0.171, 0.0017], ["N", 0.1662, 0.6682, 0.0128], ["N", 0.3271, 0.9988, 0.0151], ["N", 0.1646, 0.1651, 0.0127], ["N", 0.331, 0.4992, 0.0147], ["N", 0.4936, 0.8332, 0.0149], ["N", 0.4957, 0.3334, 0.014], ["N", 0.6626, 0.6698, 0.0142], ["N", 0.828, 0.0014, 0.0151], ["N", 0.6594, 0.1647, 0.0116], ["N", 0.8341, 0.5003, 0.014], ["N", 0.9923, 0.832, 0.0157], ["N", 0.0003, 0.3365, 0.0145], ["Ga", 0.1667, 0.6662, 0.0562], ["Ga", 0.333, 0.0003, 0.0572], ["Ga", 0.1674, 0.1669, 0.0563], ["Ga", 0.3333, 0.5001, 0.057], ["Ga", 0.4988, 0.8334, 0.057], ["Ga", 0.4994, 0.3331, 0.0564], ["Ga", 0.6659, 0.6671, 0.0571], ["Ga", 0.8324, 1.0, 0.0574], ["Ga", 0.6648, 0.1664, 0.0559], ["Ga", 0.8339, 0.4995, 0.0566], ["Ga", 0.999, 0.833, 0.0578], ["Ga", 0.0006, 0.3345, 0.0569], ["N", 0.0, 0.5, 0.071], ["N", 0.1667, 0.8333, 0.071], ["N", 0.0, 0.0, 0.071], ["N", 0.1667, 0.3333, 0.071], ["N", 0.3333, 0.6667, 0.071], ["N", 0.3333, 0.1667, 0.071], ["N", 0.5, 0.5, 0.071], ["N", 0.6667, 0.8333, 0.071], ["N", 0.5, 0.0, 0.071], ["N", 0.6667, 0.3333, 0.071], ["N", 0.8333, 0.6667, 0.071], ["N", 0.8333, 0.1667, 0.071], ["Ga", 0.0, 0.5, 0.1139], ["Ga", 0.1667, 0.8333, 0.1139], ["Ga", 0.0, 0.0, 0.1139], ["Ga", 0.1667, 0.3333, 0.1139], ["Ga", 0.3333, 0.6667, 0.1139], ["Ga", 0.3333, 0.1667, 0.1139], ["Ga", 0.5, 0.5, 0.1139], ["Ga", 0.6667, 0.8333, 0.1139], ["Ga", 0.5, 0.0, 0.1139], ["Ga", 0.6667, 0.3333, 0.1139], ["Ga", 0.8333, 0.6667, 0.1139], ["Ga", 0.8333, 0.1667, 0.1139], ["N", 0.1667, 0.6667, 0.1279], ["N", 0.3333, 1.0, 0.1279], ["N", 0.1667, 0.1667, 0.1279], ["N", 0.3333, 0.5, 0.1279], ["N", 0.5, 0.8333, 0.1279], ["N", 0.5, 0.3333, 0.1279], ["N", 0.6667, 0.6667, 0.1279], ["N", 0.8333, 1.0, 0.1279], ["N", 0.6667, 0.1667, 0.1279], ["N", 0.8333, 0.5, 0.1279], ["N", 0.0, 0.8333, 0.1279], ["N", 1.0, 0.3333, 0.1279], ["Ga", 0.1667, 0.6667, 0.1708], ["Ga", 0.3333, 1.0, 0.1708], ["Ga", 0.1667, 0.1667, 0.1708], ["Ga", 0.3333, 0.5, 0.1708], ["Ga", 0.5, 0.8333, 0.1708], ["Ga", 0.5, 0.3333, 0.1708], ["Ga", 0.6667, 0.6667, 0.1708], ["Ga", 0.8333, 1.0, 0.1708], ["Ga", 0.6667, 0.1667, 0.1708], ["Ga", 0.8333, 0.5, 0.1708], ["Ga", 0.0, 0.8333, 0.1708], ["Ga", 1.0, 0.3333, 0.1708], ["N", 0.0, 0.5, 0.1848], ["N", 0.1667, 0.8333, 0.1848], ["N", 0.0, 0.0, 0.1848], ["N", 0.1667, 0.3333, 0.1848], ["N", 0.3333, 0.6667, 0.1848], ["N", 0.3333, 0.1667, 0.1848], ["N", 0.5, 0.5, 0.1848], ["N", 0.6667, 0.8333, 0.1848], ["N", 0.5, 0.0, 0.1848], ["N", 0.6667, 0.3333, 0.1848], ["N", 0.8333, 0.6667, 0.1848], ["N", 0.8333, 0.1667, 0.1848], ["Ga", 0.0, 0.5, 0.2278], ["Ga", 0.1667, 0.8333, 0.2278], ["Ga", 0.0, 0.0, 0.2278], ["Ga", 0.1667, 0.3333, 0.2278], ["Ga", 0.3333, 0.6667, 0.2278], ["Ga", 0.3333, 0.1667, 0.2278], ["Ga", 0.5, 0.5, 0.2278], ["Ga", 0.6667, 0.8333, 0.2278], ["Ga", 0.5, 0.0, 0.2278], ["Ga", 0.6667, 0.3333, 0.2278], ["Ga", 0.8333, 0.6667, 0.2278], ["Ga", 0.8333, 0.1667, 0.2278], ["N", 0.1667, 0.6667, 0.2418], ["N", 0.3333, 1.0, 0.2418], ["N", 0.1667, 0.1667, 0.2418], ["N", 0.3333, 0.5, 0.2418], ["N", 0.5, 0.8333, 0.2418], ["N", 0.5, 0.3333, 0.2418], ["N", 0.6667, 0.6667, 0.2418], ["N", 0.8333, 1.0, 0.2418], ["N", 0.6667, 0.1667, 0.2418], ["N", 0.8333, 0.5, 0.2418], ["N", 0.0, 0.8333, 0.2418], ["N", 1.0, 0.3333, 0.2418], ["H", 0.3333, 1.0, 0.2641], ["H", 0.1667, 0.1667, 0.2641], ["H", 0.3333, 0.5, 0.2641], ["H", 0.5, 0.8333, 0.2641], ["H", 0.6667, 0.6667, 0.2641], ["H", 0.6667, 0.1667, 0.2641], ["H", 0.8333, 0.5, 0.2641], ["H", 0.0, 0.8333, 0.2641], ["H", 1.0, 0.3333, 0.2641], ["O", 0.3748, 0.6575, 0.9602], ["Mg", 0.5671, 0.0764, 0.892], ["Al", 0.4629, 0.0202, 0.8253], ["Al", 0.4772, 0.3856, 0.7373], ["O", 0.2201, 0.7905, 0.9149], ["Al", 0.0224, 0.2283, 0.7722], ["Al", 0.5361, 0.8255, 0.7917], ["O", 0.1094, 0.7181, 0.7547], ["O", 0.5318, 0.2377, 0.9047], ["Al", 0.3435, 0.1498, 0.6903], ["Al", 0.9259, 0.0513, 0.6794], ["Al", 0.7769, 0.0845, 0.8215], ["O", 0.6818, 0.8927, 0.8171], ["Al", 0.5276, 0.8645, 0.6745], ["O", 0.638, 0.4097, 0.8581], ["Al", 0.3749, 0.6081, 0.7215], ["Al", 0.0604, 0.1727, 0.8403], ["O", 0.4302, 0.6459, 0.8001], ["O", 0.8777, 0.1764, 0.9615], ["O", 0.8983, 0.6193, 0.8365], ["O", 0.1199, 0.4132, 0.7735], ["O", 0.3264, 0.2056, 0.6554], ["O", 0.0111, 0.356, 0.9083], ["O", 0.074, 0.5171, 0.6572], ["O", 0.2861, 0.6318, 0.751], ["O", 0.6658, 0.3747, 0.96], ["Al", 0.664, 0.5182, 0.9459], ["Mg", 0.7308, 0.4697, 0.6878], ["O", 0.4254, 0.9555, 0.8607], ["O", 0.3453, 0.3909, 0.801], ["Al", 0.7593, 0.7881, 0.8266], ["Al", 0.8198, 0.006, 0.9475], ["O", 0.4818, 0.1266, 0.6979], ["O", 0.9891, 0.9229, 0.7472], ["O", 0.1385, 0.8068, 0.6522], ["O", 0.6486, 0.82, 0.6544], ["O", 0.6883, 0.4066, 0.7929], ["Al", 0.1163, 0.9484, 0.8876], ["Al", 0.3249, 0.8043, 0.8839], ["O", 0.8608, 0.1058, 0.8567], ["O", 0.4245, 0.509, 0.7456], ["O", 0.6217, 0.8756, 0.7588], ["O", 0.1536, 0.8879, 0.7943], ["O", 0.5571, 0.0181, 0.654], ["O", 0.1709, 0.3304, 0.654], ["O", 0.0417, 0.0394, 0.8685], ["Al", 0.4615, 0.5351, 0.8228], ["O", 0.9495, 0.1574, 0.8065], ["O", 0.7699, 0.2975, 0.6995], ["O", 0.1572, 0.1874, 0.7628], ["O", 0.2056, 0.0204, 0.7108], ["O", 0.496, 0.5145, 0.657], ["Al", 0.2459, 0.4899, 0.8739], ["O", 0.7821, 0.8009, 0.8644], ["O", 0.8184, 0.6706, 0.9607], ["O", 0.1244, 0.3248, 0.8603], ["O", 0.3474, 0.1312, 0.9597], ["Al", 0.5086, 0.0525, 0.73], ["Al", 0.8537, 0.7791, 0.7238], ["O", 0.6504, 0.8841, 0.9612], ["O", 0.4173, 0.1381, 0.8091], ["O", 0.2407, 0.7497, 0.7018], ["O", 0.8148, 0.0038, 0.9112], ["O", 0.9697, 0.8333, 0.9091], ["O", 0.7193, 0.6528, 0.7005], ["O", 0.8206, 0.9266, 0.7084], ["Al", 0.092, 0.5369, 0.7489], ["O", 0.2794, 0.4847, 0.6943], ["O", 0.4055, 0.8751, 0.7994], ["O", 0.6128, 0.0003, 0.7071], ["O", 0.065, 0.1676, 0.7018], ["Al", 0.9199, 0.2848, 0.8747], ["Al", 0.8568, 0.3051, 0.7311], ["Al", 0.2997, 0.2127, 0.7922], ["Al", 0.5638, 0.2265, 0.7841], ["O", 0.6519, 0.3168, 0.655], ["O", 0.8348, 0.6764, 0.759], ["Al", 0.9835, 0.7958, 0.667], ["Mg", 0.8433, 0.6726, 0.8832], ["Al", 0.9837, 0.8155, 0.7766], ["O", 0.1946, 0.6297, 0.8664], ["O", 0.9429, 0.9609, 0.962], ["O", 0.4104, 0.5181, 0.8591], ["O", 0.6424, 0.1207, 0.8155], ["Al", 0.7098, 0.3757, 0.8913], ["O", 0.8679, 0.147, 0.658], ["O", 0.9954, 0.7711, 0.7044], ["O", 0.9, 0.4491, 0.7551], ["O", 0.179, 0.3568, 0.9596], ["O", 0.6462, 0.6069, 0.8197], ["O", 0.749, 0.2393, 0.8873], ["O", 0.3636, 0.7426, 0.652], ["Al", 0.4792, 0.8232, 0.9432], ["O", 0.3826, 0.3135, 0.7046], ["O", 0.6806, 0.5262, 0.908], ["Al", 0.7708, 0.4952, 0.7595], ["Al", 0.3409, 0.4802, 0.9392], ["O", 0.9379, 0.3917, 0.8449], ["Al", 0.0992, 0.9386, 0.8269], ["O", 0.6511, 0.4327, 0.7309], ["Al", 0.9998, 0.5601, 0.8558], ["O", 0.5099, 0.7286, 0.6995], ["O", 0.9764, 0.9498, 0.6559], ["Al", 0.8628, 0.9694, 0.8791], ["O", 0.3423, 0.9394, 0.7442], ["Al", 0.3854, 0.212, 0.9245], ["Al", 0.1749, 0.8402, 0.7211], ["O", 0.9251, 0.8594, 0.8099], ["Al", 0.3116, 0.5054, 0.7754], ["O", 0.8425, 0.6428, 0.6532], ["Al", 0.6084, 0.6743, 0.6777], ["O", 0.2853, 0.5469, 0.9103], ["Mg", 0.0891, 0.5761, 0.9166], ["O", 0.9154, 0.5402, 0.8912], ["O", 0.2567, 0.0422, 0.9112], ["O", 0.873, 0.1608, 0.7463], ["Al", 0.6382, 0.1747, 0.677], ["O", 0.0177, 0.4869, 0.9583], ["O", 0.4853, 0.8698, 0.9065], ["Al", 0.3318, 0.376, 0.6733], ["O", 0.135, 0.8667, 0.8571], ["Al", 0.9635, 0.8241, 0.9468], ["Al", 0.1075, 0.0858, 0.7301], ["Al", 0.7268, 0.4977, 0.8268], ["Al", 0.2757, 0.9371, 0.9405], ["Al", 0.1011, 0.3959, 0.6827], ["O", 0.368, 0.3566, 0.9166], ["O", 0.1218, 0.8494, 0.9626], ["Mg", 0.5028, 0.4375, 0.8836], ["Al", 0.0148, 0.334, 0.9452], ["O", 0.0353, 0.4192, 0.7164], ["O", 0.4196, 0.932, 0.9604], ["O", 0.4305, 0.2558, 0.7639], ["O", 0.6269, 0.17, 0.7549], ["Al", 0.1985, 0.6949, 0.6669], ["Al", 0.2652, 0.8408, 0.7756], ["O", 0.1709, 0.1224, 0.8206], ["O", 0.5086, 0.516, 0.9596], ["Al", 0.7332, 0.9866, 0.7328]]}, "definitions": "The barrier for holes is the channel's valence edge less the insulator's, and that for electrons is the insulator's conduction edge less the channel's. By our own rule, the glass's valence edge passes over one filled level for every 20 anions, which in oxides usually puts it 0.2 to 0.7 eV under the highest, and with nitrogen can put it further. Its conduction edge passes over up to as many empty levels that are spread over fewer than ten atoms.", "run_times": ["r²SCAN and HSE06 on the channel's crystal (4 atoms): 11 s on 16 vCPUs (Intel Xeon).", "melt, quench and vibrations of the glass with PET-MAD, 6 runs (125 atoms): 3,907 to 4,171 s each on 4 vCPUs (AMD EPYC).", "r²SCAN relaxation of the glass in the DFT code, 6 runs (125 atoms): 93 to 195 s each on 16 vCPUs (AMD EPYC).", "levels of the glass in the DFT code, once with HSE06 and twice with dielectric-dependent PBE0, 6 runs (125 atoms): 194 to 330 s each on 16 vCPUs (AMD EPYC).", "melt and quench of the insulator on the channel with PET-MAD, 10 runs (307 atoms): 733 to 1,926 s each on 16 vCPUs (AMD EPYC, Intel Xeon).", "r²SCAN relaxation of the stack in the DFT code, 10 runs (397 atoms): 263 to 582 s each on 16 vCPUs (AMD EPYC, Intel Xeon)."]}